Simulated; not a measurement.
{"formula": "WCoP2", "space_group": "P6_3/mmc", "property": "surface energy and work function", "of": {"face": "(1 0 -1 4)", "termination": "P, with P at 0.26 Å and W2Co2 at 0.46 Å beneath it as cut"}, "method": {"name": "r²SCAN on a slab", "program": "dft", "known_error": "In our r²SCAN tests, work functions were 0.2 eV too low on average and up to 0.7 (37 faces of 16 crystals), and five elements' mean surface energies within 21% of measurement; compounds' are untested."}, "notes": ["The slab has no spin, so any moment that Co would take up at the face is left out.", "The surface stress is rough: in our test on one face of a metal, it went from 0.8 to 1.9 N/m with the mesh and the thickness.", "The cut breaks 11.4 Co–P (2.25 Å), 11.4 W–P (2.47 Å), 7.6 W–Co (2.79 Å) and 7.6 W–W (3.29 Å) bonds per nm², for the two new faces together.", "The slab is bare and stoichiometric. A learned potential (PET-OMat) chose its cut and starting positions, from which r²SCAN relaxed it. A reconstruction may have been missed, and no other thickness was tried.", "The values leave out spin–orbit coupling."], "structure": {"cell": {"a": 3.29, "c": 11.154}, "sites": [["W", "2b", 0, 0, 0.25], ["Co", "2a", 0, 0, 0], ["P", "4f", "1/3", "2/3", 0.1086]], "relaxed_in": "r²SCAN", "starting_structure": "a calculated one from the Open Quantum Materials Database", "slab": {"atoms": 48, "thickness_A": 12.0, "surface_cell": {"a": 3.29, "b": 15.95, "gamma": 90.0}}}, "values": {"surface_energy_J_per_m2": 1.85, "work_function_eV": 5.0, "tensile_surface_stress_averaged_over_directions_N_per_m": 4.3, "outer_atoms_move_out_from_slab_middle_A": {"P": -0.02}}, "ground_state": {"method": "r²SCAN", "program": "dft", "energy_above_hull_meV_per_atom": 0, "magnetic_order": "none"}, "run_times": {"this_property": ["The learned potential PET-OMat, first guess at the structure, which DFT may not use (8 atoms): 9 s on 4 vCPUs (AMD EPYC).", "The learned potential PET-OMat, screening and relaxations of candidate slabs, 3 runs (at most 112 atoms): from 24 s (1 face) to 2.4 min (14 faces) on 16 vCPUs, summing to 3.8 min.", "r²SCAN relaxation in a fixed cell, 3 runs (cell with vacuum): from 18 s (16 atoms, 77 k-points, 6 steps) to 62 s (48 atoms, 33 k-points, 7 steps) on 16 vCPUs (AMD EPYC), summing to 2.2 min.", "r²SCAN relaxation in a fixed cell (8 atoms, 121 k-points, cell with vacuum, 4 steps): 9 s on 4 vCPUs (AMD EPYC).", "r²SCAN single point, 5 runs: from 12 s (16 atoms, 170 k-points, cell with vacuum) to 68 s (48 atoms, 68 k-points, cell with vacuum) on 16 vCPUs (AMD EPYC), summing to 2.9 min.", "r²SCAN single point, 3 runs (8 atoms): from 9 s (1,734 k-points) to 30 s (1,955 k-points) on 4 vCPUs (AMD EPYC), summing to 50 s.", "Together these used 2.4 vCPU-hours.", "These runs were for 4 cuts of its faces together."]}}